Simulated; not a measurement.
{"formula": "Ag4Zn2In", "space_group": "P1", "property": "electric field gradients and quadrupole couplings", "method": {"name": "r²SCAN", "program": "dft", "known_error": "In our tests on 74 crystals, 83 quadrupole couplings of various elements lay typically 10% from the measured ones, and within 25% four times in five, though small ones can be far off."}, "notes": ["The gradients are for atoms at rest. Vzz is the tensor's principal value of largest size. A coupling is the size of eQVzz/h, for the isotope's tabulated quadrupole moment Q (Stone, IAEA, INDC(NDS)-0833, 2021). A site's number counts its element's sites in the structure's order.", "Spin–orbit coupling is left out, which can move the gradients at and beside In. In our tests it moved some heavy elements' by next to nothing, and Bi's in Bi₂Se₃ by over half."], "caution": "Some of these results are doubtful; see the notes after them.", "values": {"sites": {"Ag1": {"Vzz_1e21_V_per_m2": 1.4, "asymmetry": 0.88}, "Ag2": {"Vzz_1e21_V_per_m2": -1.77, "asymmetry": 0.45}, "Ag3": {"Vzz_1e21_V_per_m2": 1.79, "asymmetry": 0.48}, "Ag4": {"Vzz_1e21_V_per_m2": null}, "Ag5": {"Vzz_1e21_V_per_m2": -2.16, "asymmetry": 0.96}, "Ag6": {"Vzz_1e21_V_per_m2": 1.71, "asymmetry": 0.66}, "Ag7": {"Vzz_1e21_V_per_m2": -2.1, "asymmetry": 0.61}, "Ag8": {"Vzz_1e21_V_per_m2": -2.26, "asymmetry": 0.66}, "Zn1": {"Vzz_1e21_V_per_m2": null}, "Zn2": {"Vzz_1e21_V_per_m2": 0.78, "asymmetry": 0.6, "isotope": "67Zn", "quadrupole_coupling_size_MHz": 2.3, "highest_NQR_line_MHz": 0.651}, "Zn3": {"Vzz_1e21_V_per_m2": 1.0, "asymmetry": 0.36, "isotope": "67Zn", "quadrupole_coupling_size_MHz": 2.94, "highest_NQR_line_MHz": 0.86}, "Zn4": {"Vzz_1e21_V_per_m2": 0.96, "asymmetry": 0.64, "isotope": "67Zn", "quadrupole_coupling_size_MHz": 2.84, "highest_NQR_line_MHz": 0.797}, "In1": {"Vzz_1e21_V_per_m2": 2.79, "asymmetry": 0.99, "isotope": "115In", "quadrupole_coupling_size_MHz": 52.2, "highest_NQR_line_MHz": 7.96}, "In2": {"Vzz_1e21_V_per_m2": 3.55, "asymmetry": 0.35, "Vzz_axis": "at 80° to its shortest bond (to Ag)", "isotope": "115In", "quadrupole_coupling_size_MHz": 66.2, "highest_NQR_line_MHz": 10.9}}}, "structure": {"cell": {"a": 5.496, "b": 6.849, "c": 7.491, "alpha": 65.32, "beta": 70.13, "gamma": 76.03}, "sites": [["Ag", "1a", 0, 0, 0], ["Ag", "1a", 0.0306, 0.178, 0.269], ["Ag", "1a", 0.1234, 0.5781, 0.2892], ["Ag", "1a", 0.2773, 0.1274, 0.5737], ["Ag", "1a", 0.4682, 0.898, 0.1268], ["Ag", "1a", 0.5954, 0.4804, 0.4168], ["Ag", "1a", 0.8443, 0.4415, 0.712], ["Ag", "1a", 0.9053, 0.6195, 0.9728], ["Zn", "1a", 0.1872, 0.7556, 0.5442], ["Zn", "1a", 0.2996, 0.347, 0.8283], ["Zn", "1a", 0.4069, 0.7127, 0.8503], ["Zn", "1a", 0.7063, 0.8429, 0.4286], ["In", "1a", 0.5539, 0.2945, 0.1388], ["In", "1a", 0.7413, 0.0472, 0.6974]], "relaxed_in": "r²SCAN", "starting_structure": "a calculated one from the Alexandria database"}, "ground_state": {"method": "r²SCAN", "program": "dft", "energy_above_hull_meV_per_atom": 35, "magnetic_order": "none"}, "notes_on_the_results": {"notes": ["In 10²¹ V/m², Vzz comes out as +1.0 (asymmetry 0.58) at Ag4 and +1.08 (asymmetry 0.26) at Zn1. That isn't given as a value, since it changes much with the k-points.", "At In1, a coarser mesh of k-points changes the gradient by 13%.", "At In2, a coarser mesh of k-points changes the gradient by 10%.", "By Löwdin's projections, In1's p orbital along the axis of Vzz holds 1.01 electrons, and the two across it 0.99 each on average; In2's p orbital along the axis of Vzz holds 1.02 electrons, and the two across it 1.02 each on average. These counts move charge from anions to cations, so they compare only between sites with like neighbours, and to about 0.03 electron. In our tests an imbalance of under 0.2 electron followed the gradient poorly.", "At Ag1, Ag2, Ag3, Ag5, Ag6, Ag7, Ag8, Zn2, Zn3 and Zn4, a coarser mesh of k-points may change the gradient by up to a quarter, or by 0.04 × 10²¹ V/m² where it is small.", "Where the asymmetry is near 1, Vzz's sign and axis say little."]}, "run_times": {"this_property": ["r²SCAN single point with electric field gradients, 2 runs (14 atoms): 1.8 min (420 k-points) and 3.0 min (864 k-points) on 16 vCPUs (Intel Xeon).", "r²SCAN single point (14 atoms, 420 k-points): 54 s on 16 vCPUs (AMD EPYC).", "Together these used 92 vCPU-minutes."]}}